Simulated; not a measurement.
{"formula": "Rb3AuS2", "space_group": "R-3c", "property": "refractive index and optical absorption", "method": {"name": "r²SCAN+rVV10 by independent particles, moved to HSE06's gap, without excitons, local fields, phonons or spin–orbit coupling", "program": "dft", "known_error": "In our tests on 54 crystals with direct gaps over 1.2 eV, it missed the refractive index measured below the gap by 3% on average, while Abbe numbers were about a quarter too high, and absorption near the edge was often only half the measured."}, "notes": ["If p, d or f levels of Au form a band edge, spin–orbit coupling mixes them, which can brighten a weak or forbidden transition, though not one that parity forbids.", "The onsets share the error of HSE06's gap. In our tests on 150 semiconductors to which it gave 1 to 4 eV, HSE06 missed the measured gap by 0.3 eV on average, and was up to about 1 eV too narrow in ionic ones.", "The remaining notes are on the crystal's structure and ground state.", "The gap in r²SCAN+rVV10 is typically 20 to 30% too narrow, by our tests."], "caution": "Some of these results are doubtful; see the notes after them.", "structure": {"cell": {"a": 8.958, "c": 17.973}, "sites": [["Rb", "18e", 0.2836, 0, 0.25], ["Au", "6b", 0, 0, 0], ["S", "12c", 0, 0, 0.1288]], "relaxed_in": "r²SCAN+rVV10", "starting_structure": "a calculated one from the Open Quantum Materials Database"}, "values": {"refractive_index_at_long_wavelengths": 1.9, "electronic_permittivity": 3.62, "refractive_index_at_589_nm": 1.98, "refractive_index_at_589_nm_by_polarisation": {"across c": 1.86, "along c": 2.19}, "birefringence_at_long_wavelengths": 0.278, "birefringence_at_589_nm": 0.331, "abbe_number": 16, "onset_of_direct_absorption_at_1_per_μm_eV": 3.8, "onset_above_band_gap_eV": 0.49, "onset_of_direct_absorption_at_10_per_μm_eV": 4.15, "direct_absorption_at_589_nm_per_μm": 0, "efficiency_of_an_ideal_solar_cell_0.5_μm_thick_by_direct_absorption_percent": 0.5}, "ground_state": {"method": "r²SCAN+rVV10", "program": "dft", "energy_above_hull_meV_per_atom": 0, "magnetic_order": "none"}, "notes_on_the_results": {"notes": ["Every transition is moved up by 0.70 eV, which makes the least direct gap 3.32 eV, as in HSE06. That is also its band gap.", "The transition across r²SCAN+rVV10's least direct gap, at Γ, is forbidden or nearly so: its Kane energy 2|p|²/m is under 0.01 eV. The first transition at that point whose mean Kane energy is 1 eV or more lies 1.05 eV higher.", "Direct absorption that is under 1 per μm, but can still matter in a thick piece, begins at the least direct gap of 3.32 eV.", "The polarisations' onsets lie close together: their spread, from where one reaches 1 per μm to where all do, is 0.02 eV.", "Up to 10 eV, the mean ε₂, smoothed by 0.1 eV, has peaks of 5.2 at 4.6 eV, 5.6 at 6.1 eV, 6.2 at 6.6 eV and 2.0 at 8.7 eV.", "Spin–orbit coupling, which is left out, narrows the least direct gap by 0.09 eV, and may move the onsets by as much."]}, "run_times": {"this_property": ["HSE06 single point with band energies (12 atoms, 3×3×3 k-mesh, bands at 3 k-points): 30 s on 16 vCPUs (Intel Xeon).", "r²SCAN+rVV10 single point with independent-particle optics (12 atoms, 50 k-points, 130 bands, k·p interpolation between the k-points): 49 s on 4 vCPUs (Intel Xeon).", "r²SCAN+rVV10 single point with independent-particle optics (12 atoms, 50 k-points, 1 k-point for the optics, 29 empty bands): 30 s on 4 vCPUs (Intel Xeon).", "Together these used 13 vCPU-minutes."]}}